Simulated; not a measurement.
{"series": "Capture at the levels of Al_Si–v_N in β-Si₃N₄", "what_changes": "the charge", "about": "These values are gathered from the members' own records, and the series may have further members that aren't given here. A pair of members is compared in the methods that have both. The methods disagree on it if two put it in opposite orders, each by more than any stated margin, and it's otherwise too close to tell if one is within that margin. Signs are counted likewise. A percentage is null where the mean size is within the margin. Agreement between methods doesn't show that they're right.", "quantities": [{"quantity": "the level above the valence band, in eV", "methods_and_checks": ["DFT, in supercells of 120 to 224 sites, with the screened hybrid HSE06, r²SCAN with 1/ε∞ of exact exchange (DD-r²SCAN), the middle-range hybrid HISS and plain r²SCAN. Each has its own band edges and its own curves, along the line between the two charges' minima. A small v is a vacancy. HSE06's levels passed their lab check, missing 55 measured ones, mostly in Si, Ge and GaN, by 0.13 eV on average (10% of the gap), while HISS's and r²SCAN's failed it. HSE06's differences within a host missed by 0.14 eV, nearly their own mean size, its only three in oxides were about 0.4 eV too shallow, and no gate oxide or silicon nitride was checked."], "members": [{"member": "(+2/+1)", "note": "It lies on site 1 of N's 2 kinds (3 Si at a mean 1.73 Å in the crystal). +1 is never the stable charge. Its own record has further notes.", "HSE06": 1.43, "DD-r²SCAN": 1.94, "r²SCAN": 0.67}, {"member": "(+1/0)", "note": "It lies on site 1 of N's 2 kinds (3 Si at a mean 1.73 Å in the crystal). +1 is never the stable charge. It's outside the gap in r²SCAN.", "HSE06": 0.49, "DD-r²SCAN": 1.18, "HISS": 1.12, "r²SCAN": -0.06}, {"member": "(0/-1)", "note": "It lies on site 1 of N's 2 kinds (3 Si at a mean 1.73 Å in the crystal).", "HSE06": 3.57, "DD-r²SCAN": 4.09, "HISS": 4.13, "r²SCAN": 2.91}, {"member": "(-1/-2)", "note": "It lies on site 2 of N's 2 kinds (3 Si at a mean 1.74 Å in the crystal). Its own record has further notes.", "HSE06": 3.88, "DD-r²SCAN": 4.6, "HISS": 4.51, "r²SCAN": 3.36}]}, {"quantity": "the mean of the two charges' relaxation energies, in eV", "methods_and_checks": ["DFT, in supercells of 120 to 224 sites, with the screened hybrid HSE06, r²SCAN with 1/ε∞ of exact exchange (DD-r²SCAN), the middle-range hybrid HISS and plain r²SCAN. Each has its own band edges and its own curves, along the line between the two charges' minima. A small v is a vacancy. These missed their lab check: 20 in HSE06, mostly in GaN, were too large by 0.17 eV on average (53% of their mean), as an offset and not a factor, though changes within a host were good to 28%."], "members": [{"member": "(+2/+1)", "note": "It lies on site 1 of N's 2 kinds (3 Si at a mean 1.73 Å in the crystal). +1 is never the stable charge. Its own record has further notes.", "HSE06": 2.03, "DD-r²SCAN": 2.04, "HISS": 2.07, "r²SCAN": 1.89}, {"member": "(+1/0)", "note": "It lies on site 1 of N's 2 kinds (3 Si at a mean 1.73 Å in the crystal). +1 is never the stable charge. HSE06's, DD-r²SCAN's and r²SCAN's rest on an extended curve.", "HSE06": 1.45, "DD-r²SCAN": 1.6, "HISS": 1.7, "r²SCAN": 1.37}, {"member": "(0/-1)", "note": "It lies on site 1 of N's 2 kinds (3 Si at a mean 1.73 Å in the crystal).", "HSE06": 1.1, "DD-r²SCAN": 1.15, "HISS": 1.21, "r²SCAN": 1.04}, {"member": "(-1/-2)", "note": "It lies on site 2 of N's 2 kinds (3 Si at a mean 1.74 Å in the crystal). Its own record has further notes.", "HSE06": 0.89, "DD-r²SCAN": 0.95, "HISS": 0.97, "r²SCAN": 0.87}], "agreement": {"margin": 0.03, "all methods": {"on_each_member's_sign": {"agree": 4, "disagree": 0}, "on_each_pair's_order": {"agree": 6, "disagree": 0}}, "DD-r²SCAN against HSE06": {"on_each_member's_sign": {"agree": 4, "disagree": 0}, "on_each_pair's_order": {"agree": 6, "disagree": 0}, "mean_difference": 0.0675, "mean_absolute_difference_as_percent_of_the_mean_size": 4.9, "mean_absolute_difference_in_changes_between_members_as_percent_of_their_mean_size": 11.4}, "HISS against HSE06": {"on_each_member's_sign": {"agree": 4, "disagree": 0}, "on_each_pair's_order": {"agree": 6, "disagree": 0}, "mean_difference": 0.12, "mean_absolute_difference_as_percent_of_the_mean_size": 8.8, "mean_absolute_difference_in_changes_between_members_as_percent_of_their_mean_size": 17.5}, "r²SCAN against HSE06": {"on_each_member's_sign": {"agree": 4, "disagree": 0}, "on_each_pair's_order": {"agree": 6, "disagree": 0}, "mean_difference": -0.075, "mean_absolute_difference_as_percent_of_the_mean_size": 5.5, "mean_absolute_difference_in_changes_between_members_as_percent_of_their_mean_size": 10.1}}}, {"quantity": "the classical barrier to capturing an electron, in eV, where the level is in the gap and the curves give one under 2.5", "methods_and_checks": ["DFT, in supercells of 120 to 224 sites, with the screened hybrid HSE06, r²SCAN with 1/ε∞ of exact exchange (DD-r²SCAN), the middle-range hybrid HISS and plain r²SCAN. Each has its own band edges and its own curves, along the line between the two charges' minima. A small v is a vacancy. These missed their lab check: half of 16 in HSE06 were 0.12 to 2.3 eV where the measured activation energy is under 0.09, so a high one doesn't show that the real capture is slow."], "members": [{"member": "(+2/+1)", "note": "It lies on site 1 of N's 2 kinds (3 Si at a mean 1.73 Å in the crystal). +1 is never the stable charge. Its own record has further notes. HSE06's, DD-r²SCAN's, HISS's and r²SCAN's rest on an extended curve."}, {"member": "(+1/0)", "note": "It lies on site 1 of N's 2 kinds (3 Si at a mean 1.73 Å in the crystal). +1 is never the stable charge. HSE06's and HISS's rest on an extended curve."}, {"member": "(0/-1)", "note": "It lies on site 1 of N's 2 kinds (3 Si at a mean 1.73 Å in the crystal). HSE06's, DD-r²SCAN's, HISS's and r²SCAN's rest on an extended curve."}, {"member": "(-1/-2)", "note": "It lies on site 2 of N's 2 kinds (3 Si at a mean 1.74 Å in the crystal). Its own record has further notes."}]}, {"quantity": "the classical barrier to capturing a hole, in eV, where the level is in the gap and the curves give one under 2.5", "methods_and_checks": ["DFT, in supercells of 120 to 224 sites, with the screened hybrid HSE06, r²SCAN with 1/ε∞ of exact exchange (DD-r²SCAN), the middle-range hybrid HISS and plain r²SCAN. Each has its own band edges and its own curves, along the line between the two charges' minima. A small v is a vacancy. These missed their lab check: half of 16 in HSE06 were 0.12 to 2.3 eV where the measured activation energy is under 0.09, so a high one doesn't show that the real capture is slow."], "members": [{"member": "(+2/+1)", "note": "It lies on site 1 of N's 2 kinds (3 Si at a mean 1.73 Å in the crystal). +1 is never the stable charge. Its own record has further notes.", "HSE06": 0.03, "DD-r²SCAN": 0.0, "HISS": 0.0}, {"member": "(+1/0)", "note": "It lies on site 1 of N's 2 kinds (3 Si at a mean 1.73 Å in the crystal). +1 is never the stable charge. DD-r²SCAN's and HISS's rest on an extended curve.", "DD-r²SCAN": 0.02, "HISS": 0.04}, {"member": "(0/-1)", "note": "It lies on site 1 of N's 2 kinds (3 Si at a mean 1.73 Å in the crystal)."}, {"member": "(-1/-2)", "note": "It lies on site 2 of N's 2 kinds (3 Si at a mean 1.74 Å in the crystal). Its own record has further notes. HSE06's is over 2.5."}]}]}